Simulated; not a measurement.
{"formula": "SrSb2Se4", "space_group": "Cmcm", "property": "Bader charges", "method": {"name": "r²SCAN+rVV10, with Bader's analysis of the density", "program": "our DFT code", "known_error": "In our tests on over 100 crystals, our DFT code's and VASP's mean charges of an element differed by 0.01 e in the median, and by about 0.3 e at most, in perchlorates, where our DFT code's match a calculation with all the electrons."}, "notes": ["Sites are numbered by element in the order of the structure's list, and are given only where an element's atoms differ by 0.05 e or more.", "A Bader charge is not an oxidation state: in a salt it's usually smaller, and in an alloy it also counts how the atoms share the space.", "Our own script averages the atoms' charges, and gives any maximum of the density on a bond between two like atoms of a non-metal or metalloid to those atoms.", "The values leave out spin–orbit coupling.", "The remaining notes are on the crystal's structure and ground state.", "The ground state's two gaps alone don't show whether spin–orbit coupling has inverted the bands.", "With spin–orbit coupling a gap in r²SCAN+rVV10 is usually too narrow, unless the bands are inverted, so it needn't be nearer the real one than the gap without."], "caution": "The crystal's structure or ground state is in some doubt; see the notes after the results.", "structure": {"cell": {"a": 4.119, "b": 13.467, "c": 14.03}, "sites": [["Sr", "4c", 0, 0.1109, 0.25], ["Sb", "8f", 0, 0.3661, 0.0694], ["Se", "4a", 0, 0, 0], ["Se", "4c", 0, 0.4466, 0.25], ["Se", "8f", 0, 0.2711, 0.6164]], "relaxed_in": "r²SCAN+rVV10", "starting_structure": "a calculated one from the Alexandria database"}, "values": {"mean_charges_e": {"Sr": 1.52, "Sb": 1.07, "Se": -0.92}, "charges_of_unlike_sites_e": {"Se1": -0.85, "Se2": -1.01, "Se3": -0.9}, "mean_basin_volumes_Å3": {"Sr": 19.9, "Sb": 21.9, "Se": 32.7}}, "ground_state": {"method": "r²SCAN+rVV10", "program": "our DFT code", "energy_above_hull_meV_per_atom": 62, "magnetic_order": "none"}, "notes_on_the_results": {"notes": ["The remaining notes are on the crystal's structure and ground state.", "In r²SCAN+rVV10, a gap as narrow as this crystal's is often half the real one, or less."]}, "run_times": {"this_property": ["Our DFT code, r²SCAN+rVV10 single point with Bader charges (14 atoms, 96 k-points): 38 s on 4 vCPUs (AMD EPYC)."]}}